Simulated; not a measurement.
{"formula": "ZnInGaO4", "space_group": "R3m", "property": "surface energy and band edges", "of": {"face": "(0 0 0 1)", "terminations": ["GaO, with O at 1.96 Å and In at 3.03 Å beneath it as cut", "O, with Zn at 0.56 Å beneath it as cut"]}, "method": {"name": "r²SCAN on a slab", "program": "dft"}, "notes": ["The cut breaks 10.5 Ga–O (1.97 Å) bonds per nm², besides 10.5 Zn–O (2.52 Å) contacts, for the two new faces together.", "The slab's two sides differ, so its energy and stress are their means, and any pair of numbers is in the order of the terminations.", "The slab is bare and stoichiometric. A learned potential (PET-OMat) chose its cut.", "The remaining notes are on the crystal's structure and ground state.", "The gap of an oxide of Zn, Cd, In or tetravalent Sn in r²SCAN is often half the real one."], "caution": "Some of these results are doubtful; see the notes after them.", "structure": {"cell": {"a": 3.311, "c": 25.763}, "sites": [["Zn", "3a", 0, 0, 0], ["In", "3a", 0, 0, 0.2157], ["Ga", "3a", 0, 0, 0.4316], ["O", "3a", 0, 0, 0.0978], ["O", "3a", 0, 0, 0.3553], ["O", "3a", 0, 0, 0.5074], ["O", "3a", 0, 0, 0.9235]], "relaxed_in": "r²SCAN", "starting_structure": "a calculated one from the Materials Project", "slab": {"atoms": 21, "thickness_A": 25.8, "surface_cell": {"a": 3.31, "b": 3.31, "gamma": 120.0}}}, "values": {"mean_surface_energy_J_per_m2": null, "ionisation_energy_eV": null, "electron_affinity_eV": null}, "ground_state": {"method": "r²SCAN", "program": "dft", "energy_above_hull_meV_per_atom": 22, "magnetic_order": "none"}, "notes_on_the_results": {"notes": ["As cut, the slab has an electric field inside, from a polar cut or from charge that passes between its sides, and it wasn't relaxed. Another termination of this face needn't have one. Such a field tilts a slab's levels, and makes its energy depend on its thickness. So its figures are unreliable, and none is given as a value."], "on_the_method": {"known_error": "None applies, since it gives no value."}}, "run_times": {"this_property": ["The learned potential PET-OMat, first guess at the structure, which DFT may not use (7 atoms): 10 s on 4 vCPUs (AMD EPYC).", "The learned potential PET-OMat, screening and relaxations of candidate slabs, 6 runs (at most 128 atoms): from 26 s (1 face) to 4.4 min (13 faces) on 16 vCPUs, summing to 8.2 min.", "r²SCAN single point, 16 runs: from 33 s (21 atoms, 289 k-points, cell with vacuum) to 16 min (84 atoms, 63 k-points, cell with vacuum) on 16 vCPUs (AMD EPYC), summing to 48 min.", "r²SCAN single point, 11 runs: from 5 s (7 atoms, 147 k-points) to 2.3 min (7 atoms, 2,737 k-points) on 4 vCPUs (AMD EPYC), summing to 7.4 min.", "r²SCAN relaxation in a fixed cell, 5 runs (cell with vacuum): from 2.2 min (49 atoms, 6 k-points, 4 steps) to 16 min (84 atoms, 30 k-points, 7 steps) on 16 vCPUs (AMD EPYC), summing to 29 min.", "r²SCAN single point with band energies, 2 runs (cell with vacuum): 4.2 min (77 atoms, 12 k-points, bands at 29 k-points) and 19 min (84 atoms, 63 k-points, bands at 16 k-points) on 16 vCPUs (AMD EPYC).", "r²SCAN single point with band energies, 2 runs (7 atoms, bands at 1 k-point): 3 s (100 k-points) and 5 s (121 k-points) on 4 vCPUs (AMD EPYC).", "HSE06 single point with band energies (7 atoms, 121 k-points, bands at 2 k-points): 43 s on 16 vCPUs (AMD EPYC).", "HSE06 single point, 2 runs (cell with vacuum): 11 min (49 atoms, 6 k-points) and 28 min (56 atoms, 12 k-points) on 16 vCPUs.", "Together these used 40 vCPU-hours.", "These runs were for 6 cuts of its faces together."]}}